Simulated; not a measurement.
{"formula": "C10H9Cl2N3Zn", "space_group": "P-1", "property": "electric field gradients and quadrupole couplings", "method": {"name": "r²SCAN+rVV10", "program": "dft", "known_error": "In our tests on 74 crystals, 83 quadrupole couplings of various elements lay typically 10% from the measured ones, and within 25% four times in five, though small ones can be far off."}, "notes": ["The gradients are for atoms at rest. Vzz is the tensor's principal value of largest size. A coupling is the size of eQVzz/h, for the isotope's tabulated quadrupole moment Q (Stone, IAEA, INDC(NDS)-0833, 2021). A site's number counts its element's sites in the structure's order.", "Our tests had no ²H, and no ¹⁴N in a molecule. Where water or a CH₃, NH₃ or NH₄ group turns, a measured coupling is an average, and can be far smaller.", "The remaining notes are on the crystal's structure and ground state.", "In a crystal of molecules, the gap in r²SCAN+rVV10 was typically 35 to 45% narrower than by G₀W₀ in our tests."], "caution": "Some of these results are doubtful; see the notes after them.", "structure": {"cell": {"a": 7.22, "b": 8.484, "c": 9.268, "alpha": 75.61, "beta": 89.97, "gamma": 83.91}, "sites": [["Zn", "2i", 0.2407, 0.3099, 0.3442], ["C", "2i", 0.1468, 0.1626, 0.8037], ["C", "2i", 0.1534, 0.1803, 0.6523], ["C", "2i", 0.1966, 0.2902, 0.8608], ["C", "2i", 0.2459, 0.4302, 0.7648], ["C", "2i", 0.2443, 0.4418, 0.6111], ["C", "2i", 0.2683, 0.6165, 0.1258], ["C", "2i", 0.2927, 0.6454, 0.3668], ["C", "2i", 0.3089, 0.7734, 0.0644], ["C", "2i", 0.333, 0.8077, 0.3125], ["C", "2i", 0.3424, 0.8705, 0.1612], ["N", "2i", 0.2022, 0.3167, 0.5567], ["N", "2i", 0.2618, 0.5514, 0.274], ["N", "2i", 0.288, 0.5865, 0.5191], ["H", "2i", 0.1026, 0.0519, 0.8742], ["H", "2i", 0.119, 0.0837, 0.6027], ["H", "2i", 0.1935, 0.2794, 0.98], ["H", "2i", 0.2829, 0.5335, 0.8033], ["H", "2i", 0.2386, 0.5358, 0.0566], ["H", "2i", 0.3203, 0.6694, 0.5761], ["H", "2i", 0.3153, 0.8168, 0.9447], ["H", "2i", 0.3578, 0.8807, 0.3899], ["H", "2i", 0.3749, 0.9954, 0.1198], ["Cl", "2i", 0.0167, 0.2113, 0.2447], ["Cl", "2i", 0.4802, 0.8196, 0.6875]], "relaxed_in": "r²SCAN+rVV10", "starting_structure": "a measured one from the Crystallography Open Database"}, "values": {"sites": {"Zn": {"Vzz_1e21_V_per_m2": -3.33, "asymmetry": 0.57, "isotope": "67Zn", "quadrupole_coupling_size_MHz": 9.81, "highest_NQR_line_MHz": 2.79}, "C1": {"Vzz_1e21_V_per_m2": 2.59, "asymmetry": 0.02}, "C2": {"Vzz_1e21_V_per_m2": -3.17, "asymmetry": 0.93}, "C3": {"Vzz_1e21_V_per_m2": 4.0, "asymmetry": 0.01}, "C4": {"Vzz_1e21_V_per_m2": 2.22, "asymmetry": 0.54}, "C5": {"Vzz_1e21_V_per_m2": -2.37, "asymmetry": 0.4}, "C6": {"Vzz_1e21_V_per_m2": -2.87, "asymmetry": 0.91}, "C7": {"Vzz_1e21_V_per_m2": -2.39, "asymmetry": 0.42}, "C8": {"Vzz_1e21_V_per_m2": 2.75, "asymmetry": 0.12}, "C9": {"Vzz_1e21_V_per_m2": 2.45, "asymmetry": 0.53}, "C10": {"Vzz_1e21_V_per_m2": 4.0, "asymmetry": 0.02}, "N1": {"Vzz_1e21_V_per_m2": -5.4, "asymmetry": 0.5, "isotope": "14N", "quadrupole_coupling_size_MHz": 2.67, "highest_NQR_line_MHz": 2.34}, "N2": {"Vzz_1e21_V_per_m2": -5.43, "asymmetry": 0.51, "isotope": "14N", "quadrupole_coupling_size_MHz": 2.68, "highest_NQR_line_MHz": 2.35}, "N3": {"Vzz_1e21_V_per_m2": -7.68, "asymmetry": 0.48, "isotope": "14N", "quadrupole_coupling_size_MHz": 3.79, "highest_NQR_line_MHz": 3.3}, "H1": {"Vzz_1e21_V_per_m2": 2.9, "asymmetry": 0.05, "isotope": "2H", "quadrupole_coupling_size_MHz": 0.201, "highest_NQR_line_MHz": 0.153}, "H2": {"Vzz_1e21_V_per_m2": 2.76, "asymmetry": 0.08, "isotope": "2H", "quadrupole_coupling_size_MHz": 0.191, "highest_NQR_line_MHz": 0.147}, "H3": {"Vzz_1e21_V_per_m2": 2.75, "asymmetry": 0.05, "isotope": "2H", "quadrupole_coupling_size_MHz": 0.19, "highest_NQR_line_MHz": 0.145}, "H4": {"Vzz_1e21_V_per_m2": 2.83, "asymmetry": 0.11, "isotope": "2H", "quadrupole_coupling_size_MHz": 0.195, "highest_NQR_line_MHz": 0.152}, "H5": {"Vzz_1e21_V_per_m2": 2.84, "asymmetry": 0.09, "isotope": "2H", "quadrupole_coupling_size_MHz": 0.196, "highest_NQR_line_MHz": 0.152}, "H6": {"Vzz_1e21_V_per_m2": 2.98, "asymmetry": 0.25, "isotope": "2H", "quadrupole_coupling_size_MHz": 0.206, "highest_NQR_line_MHz": 0.168}, "H7": {"Vzz_1e21_V_per_m2": 2.81, "asymmetry": 0.07, "isotope": "2H", "quadrupole_coupling_size_MHz": 0.194, "highest_NQR_line_MHz": 0.149}, "H8": {"Vzz_1e21_V_per_m2": 2.77, "asymmetry": 0.08, "isotope": "2H", "quadrupole_coupling_size_MHz": 0.191, "highest_NQR_line_MHz": 0.147}, "H9": {"Vzz_1e21_V_per_m2": 2.84, "asymmetry": 0.03, "isotope": "2H", "quadrupole_coupling_size_MHz": 0.196, "highest_NQR_line_MHz": 0.148}, "Cl1": {"Vzz_1e21_V_per_m2": 11.7, "asymmetry": 0.19, "Vzz_axis": "towards a neighbouring Zn", "isotope": "35Cl", "quadrupole_coupling_size_MHz": 23.0, "highest_NQR_line_MHz": 11.6}, "Cl2": {"Vzz_1e21_V_per_m2": 9.72, "asymmetry": 0.17, "Vzz_axis": "towards a neighbouring Zn", "isotope": "35Cl", "quadrupole_coupling_size_MHz": 19.2, "highest_NQR_line_MHz": 9.64}}}, "ground_state": {"method": "r²SCAN+rVV10", "program": "dft", "energy_above_hull_meV_per_atom": 186, "magnetic_order": "none"}, "notes_on_the_results": {"notes": ["By Löwdin's projections, Cl1's p orbital along the axis of Vzz holds 1.80 electrons, and the two across it 1.96 each on average; Cl2's p orbital along the axis of Vzz holds 1.82 electrons, and the two across it 1.94 each on average. These counts move charge from anions to cations, so they compare only between sites with like neighbours, and to about 0.03 electron. In our tests an imbalance of under 0.2 electron followed the gradient poorly.", "Where the asymmetry is near 1, Vzz's sign and axis say little."]}, "run_times": {"this_property": ["r²SCAN+rVV10 single point with electric field gradients (50 atoms, 75 k-points): 21 s on 16 vCPUs (AMD EPYC).", "r²SCAN+rVV10 single point (50 atoms, 75 k-points): 34 s on 16 vCPUs (AMD EPYC).", "Together these used 15 vCPU-minutes."]}}